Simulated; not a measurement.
{"formula": "Y3Sc2Al3O12", "space_group": "Ia-3d", "property": "an insulator's quasiparticle gap, as photoemission measures it", "method": {"name": "G₀W₀, starting from the crystal as relaxed in r²SCAN", "program": "dft", "settings": {"start": "HSE06"}, "as_run": ["G₀W₀ from HSE06, by the DFT code, on the structure that r²SCAN relaxed in the DFT code, with the screening's full dependence on frequency and without spin–orbit coupling or phonons."], "by_quantity": ["band gap, least direct gap: G₀W₀ from HSE06"], "in_general": "One step of many-body perturbation theory corrects a starting functional's band edges for screened exchange and correlation. Excitons, phonons and spin–orbit coupling, which usually lower absorption edges, are left out. Started from r²SCAN it averaged 0.1 eV above 24 simple solids' measured gaps, and started from HSE06 0.3, scattering by 0.2. From r²SCAN, shallow filled d levels left gaps too narrow, by 1.4 eV in CuCl and 0.5 in ZnO, probably partly because our basis is incomplete. The DFT code calculates the quasiparticle levels. Our own scripts extrapolate them in plane waves and k-points, interpolate the corrections onto the crystal's denser bands, and for heavy atoms may estimate spin–orbit coupling from its effect in r²SCAN."}, "notes": ["G₀W₀ from HSE06, by the DFT code, on the structure that r²SCAN relaxed in the DFT code, with the screening's full dependence on frequency and without spin–orbit coupling or phonons."], "structure": {"cell": {"a": 12.333}, "sites": [["Y", "24c", 0.125, 0, 0.25], ["Sc", "16a", 0, 0, 0], ["Al", "24d", 0.375, 0, 0.25], ["O", "96h", 0.0315, 0.0568, 0.6568]], "relaxed_in": "r²SCAN", "starting_structure": "a calculated one from the Materials Project"}, "values": {"band_gap_by_G₀W₀_from_HSE06_in_eV": 7.49, "least_direct_gap_by_G₀W₀_from_HSE06_in_eV": 7.49, "excess_of_the_least_direct_gap_over_the_band_gap_by_G₀W₀_from_HSE06_in_eV": 0}, "notes_on_the_results": {"notes": ["Band gap by G₀W₀: 7.49 eV, direct, at Γ.", "In HSE06, G₀W₀'s two edge states lie 6.11 eV apart. With bare exact exchange in place of HSE06's exchange and correlation they would lie 15.2 eV apart, so screening takes back 7.7 eV. The quasiparticles' weights Z are 0.81 at the top and 0.86 at the bottom.", "Convergence: 8 k-points, with the screening and the empty bands cut off at 100 eV, give an unconverged 6.96 eV. Extrapolating the mesh, from 2 and 8 points, changes that by −0.01 eV. Extrapolating the basis, by runs with harder PAW files and cutoffs of up to 260 eV on a coarser mesh, from r²SCAN, and by a remainder that is fitted to higher cutoffs in small cells, changes it by +0.54 eV. The numerical error is about ±0.10 eV, mostly from the basis.", "Spin–orbit coupling changes r²SCAN's gap by under 0.02 eV."], "on_the_method": {"caveats": ["The numerical error is about ±0.10 eV, mostly from the basis."], "uncertainty_of_the_calculation": {"band gap": "0.1 eV"}}}, "run_times": {"this_calculation": ["G₀W₀@HSE06 quasiparticle energies with their ground state (80 atoms, 2 k-points, 2,402 bands, 100 eV screening cutoff): 2.7 min on 16 vCPUs (AMD EPYC).", "G₀W₀@HSE06 quasiparticle energies with their ground state (80 atoms, 2×2×2 k-mesh, 2,402 bands, 100 eV screening cutoff): 4.2 min on 60 vCPUs (AMD EPYC).", "G₀W₀@r²SCAN quasiparticle energies with their ground state, 2 runs (80 atoms, 1 k-point): 40 s (2,402 bands, 100 eV screening cutoff) and 70 s (2,612 bands, 105 eV screening cutoff) on 16 vCPUs (AMD EPYC).", "G₀W₀@r²SCAN quasiparticle energies with their ground state, 2 runs (80 atoms, 1 k-point): 2.1 min (4,834 bands, 165 eV screening cutoff) and 10 min (9,249 bands, 260 eV screening cutoff) on 60 vCPUs (AMD EPYC).", "r²SCAN+SOC single point with band energies (80 atoms, 3×3×3 k-mesh, with a search for the band edges over many further k-points): 1.9 min on 16 vCPUs (AMD EPYC).", "Together these used 18 vCPU-hours."]}}